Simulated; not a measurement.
{"formula": "MnTe2O5", "space_group": "P4_2/nbc", "property": "lattice thermal conductivity", "of": {"temperature_K": 600}, "method": {"name": "the phonons' Boltzmann equation with three-phonon, four-phonon and isotope scattering but none by spins, and wave-like tunnelling between branches, on forces from r²SCAN+U", "program": "The DFT code, phono3py 4.13 and FourPhonon 1.3, with our own scripts for the force constants", "known_error": "In our tests near 300 K, some in PBEsol, crystals that were too anharmonic for this method or had imaginary modes came out at 0.3 to 4 times the measured value."}, "notes": ["The forces are those of the antiferromagnetic state that was calculated, at 0 K. Heat that the spins carry is left out, and so is their scattering of phonons. That scattering would lower the lattice's part, above all where the spins are disordered. In our test at 300 K, MnF₂, MnO and MnTe, and NiO and Fe₂O₃ with a U, came out at 0.7 to 1.4 times their measured conductivities, but Cr₂O₃ at 3.4 times.", "An element's sites are numbered in the order in which the structure lists them.", "Wavevectors q are in the reciprocal axes of the conventional cell.", "The values leave out spin–orbit coupling.", "The remaining notes are on the crystal's structure and ground state.", "In our tests on oxides of divalent Mn or Ni, the gap in r²SCAN with a U was mostly too narrow, by up to 1.8 eV.", "r²SCAN+U can choose the wrong magnetic order, or give one to a crystal that really has none."], "caution": "Some of these results are doubtful; see the notes after them.", "values": {"conductivity_W_per_m_K": null}, "structure": {"origin_choice": 2, "cell": {"a": 8.814, "c": 12.967}, "sites": [["Mn", "4a", 0.25, 0.25, 0], ["Mn", "4c", 0.25, 0.25, 0.25], ["Te", "16k", 0.0381, 0.5643, 0.117], ["O", "8j", 0.5537, 0.5537, 0.25], ["O", "16k", 0.0248, 0.1242, 0.952], ["O", "16k", 0.1024, 0.17, 0.3655]], "relaxed_in": "r²SCAN+U (U = 1.7 eV on Mn)", "starting_structure": "a measured one from the Crystallography Open Database"}, "ground_state": {"method": "r²SCAN+U", "program": "dft", "energy_above_hull_meV_per_atom": 3, "magnetic_order": "antiferromagnetic"}, "notes_on_the_results": {"notes": ["The conductivity isn't settled, since at 600 K the calculated widths of its phonons are on average 25.3% of their frequencies, counting none as over 100%, and we trust this perturbation theory only up to 8%. The fitted force constants give no imaginary phonon.", "The solution itself came to 0.80 W/(m K), as a mean over directions. That and the figures below may be far off, and count as no values. In our tests, crystals that were too anharmonic mostly came out at 0.4 to 0.9 times their measured conductivities, but CuI at 4 times. The force constants were fitted to the forces in 22 randomly displaced supercells, with Born charges found by perturbation theory with PBEsol+U, on the crystal as relaxed in that, with a U of 3.9 eV on Mn.", "By direction, the solution came to 0.61 W/(m K) in the plane of a and b, and 1.18 along c.", "The heat capacity is 2.46 MJ/(m³ K). In displacements as large as classical thermal motion's, the cubic forces are 22% of the harmonic ones. The strongest bonds set that figure, which says little of a loosely held atom. Over all the modes, most of which carry little heat, the phonons' widths are on average 25.3% of their frequencies. Four-phonon collisions make 22% of the scattering of those that carry the heat.", "Half of the heat is carried by phonons below 240 cm⁻¹, and nine tenths below 694, in a spectrum that reaches 768 and whose widest gap runs from 474 to 548. Half is carried by free paths of over 0.18 nm, in modes that hold 11% of the heat capacity. Half is carried by phonons that are faster than 1.2 km/s, and half by those that live longer than 0.15 ps. These medians follow whichever modes still carry the heat, so more scattering can raise them.", "By frequency, in steps of 100 cm⁻¹ from zero, the shares of the heat are 25, 17, 13, 15, 8, 6, 7 and 9%. By branch, counted from the lowest at each wavevector, the first 6 carry 3, 7, 1, 0, 0 and 1%, and the other 186 together 87%.", "These are the 8 modes with the largest shares of the heat on this mesh of 75 wavevectors, each with its number of equivalent wavevectors, its frequency, speed and lifetime, and their joint share: branch 2 at q = (1/5, 0, 0), ×4, 19 cm⁻¹, 2.4 km/s, 2.2 ps, 5.9%; branch 159 at q = (1/5, 0, 1/3), ×8, 600 cm⁻¹, 7.8 km/s, 0.04 ps, 1.4%; branch 2 at q = (1/5, 1/5, 0), ×4, 26 cm⁻¹, 2.1 km/s, 0.66 ps, 1.2%; branch 8 at q = (2/5, 1/5, 0), ×8, 53 cm⁻¹, 1.2 km/s, 1.1 ps, 1.0%; branch 1 at q = (2/5, 1/5, 0), ×8, 28 cm⁻¹, 2.4 km/s, 0.23 ps, 0.8%; branch 159 at q = (1/5, 1/5, 1/3), ×8, 586 cm⁻¹, 6.0 km/s, 0.04 ps, 0.8%; branch 8 at q = (1/5, 1/5, 0), ×4, 45 cm⁻¹, 1.00 km/s, 2.1 ps, 0.7%; branch 160 at q = (1/5, 0, 1/3), ×8, 628 cm⁻¹, 3.9 km/s, 0.08 ps, 0.6%. The modes nearest Γ also stand for the longer waves that the mesh misses, so their shares, and those of the lowest frequencies, depend on the mesh. The four-phonon rates are sampled at random, so the lifetime and share of a mode that is scattered mostly that way can be far off.", "It would be 9% higher without four-phonon scattering, the same with one isotope of each element, and the same by relaxation times. Tunnelling between modes gives 90% of it, or 0.72 W/(m K), which is left out of the shares of the heat above. In grains of 100 nm, whose walls scatter every phonon, it is 0.80 W/(m K), or 100% as much. That includes 0.72 W/(m K) of tunnelling, which was calculated again with the walls' scattering added to the modes' widths. Of the heat in those grains, tunnelling aside, half is carried below 243 cm⁻¹ and nine tenths below 694, and the lowest three branches carry 11%. With tunnelling, the conductivity within such a grain is 0.61 W/(m K) along a, 0.61 along b and 1.18 along c. Tunnelling isn't calculated again for the mean values without four-phonon scattering and with one isotope of each element, but is held at 0.72 W/(m K).", "By the fitted force constants, the lowest optical mode at Γ is 33 cm⁻¹, moving the atoms mostly perpendicular to c, with 80% of its kinetic energy on Mn (79% on Mn2), 10% on Te and 10% on O; and the lowest mode of the waves that double the cell, at A, is 22 cm⁻¹, moving the atoms mostly perpendicular to c, with 62% of its kinetic energy on Mn (56% on Mn2), 28% on Te and 11% on O. Under 40 cm⁻¹ the fit can be off by tens of cm⁻¹, and can hide a weak instability. A mode can be low because its atoms are heavy, so these shares needn't show which atom is held most loosely.", "At 600 K its phonons are strongly damped. Heat then also shifts their frequencies, which is left out, and can change the value by a third or more.", "A separate calculation of its harmonic spectrum, by frozen waves, found no imaginary mode at its own wavevectors."]}, "run_times": {"this_property": ["Drawing of randomly displaced supercells: 3 s on 4 vCPUs (AMD EPYC).", "r²SCAN+U single point, 26 runs (spin-polarised): from 44 s (192 atoms, 2 k-points) to 6.1 min (320 atoms, 2 k-points) on 16 vCPUs, summing to 59 min.", "PBEsol+U single point, 2 runs (64 atoms, spin-polarised): 73 s (18 k-points) and 2.2 min (36 k-points) on 4 vCPUs.", "PBEsol+U relaxation (64 atoms, 18 k-points, spin-polarised, 7 steps): 4.4 min on 4 vCPUs (Intel Xeon Platinum 8488C).", "PBEsol+U single point with band energies, 2 runs (64 atoms, 36 k-points, spin-polarised): 2.5 min (bands at 6 k-points) and 3.1 min (bands at 16 k-points) on 4 vCPUs.", "PBEsol+U DFPT permittivity and Born charges with their ground state (64 atoms, 18 k-points, 144-point k-mesh for the field's response in a reduced basis, spin-polarised): 8.8 min on one H100 GPU.", "phono3py and FourPhonon, phonon Boltzmann transport with three-phonon scattering and randomly sampled four-phonon processes, after a fit of force constants to given forces (64 atoms, 75 three-phonon q-points): 8.2 min on 16 vCPUs (AMD EPYC).", "Together these used 19 vCPU-hours and 8.8 min of an H100."]}}